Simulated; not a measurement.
{"formula": "La3YGe2C", "space_group": "Immm", "property": "relaxed structure and formation energy", "method": {"name": "r²SCAN", "program": "dft", "known_error": "On alloys and other crystals with few anions or none in our tests, it missed measured formation enthalpies by 0.05 eV per atom and volumes by 1.5% on average. Its competing phases and elements may have used any of our builds. Put on one zero, their energies agreed within 0.13 meV per atom in nine of ten, but about one magnetic run in fifty ended in another state."}, "notes": ["A learned potential took the relaxation's first steps, and DFT finished it. No distortion of lower symmetry was looked for, except any that an order of spins or orbitals brings, so the crystal may be unstable against one.", "The hull is built from a list of measured and predicted phases of these elements, in the same method. Most of those were relaxed by a learned potential and then loosely by DFT, which in a few left the potential's cell as it was.", "In our tests the cohesive energies of 22 transition metals missed by 0.4 eV per atom on average, and a compound carries its elements' errors in proportion.", "The states at the Fermi level are averaged over about 0.1 eV.", "A label such as La1 counts that element's sites, in the structure's order.", "Our list of phases has no other structure of this formula, so none was compared."], "structure": {"cell": {"a": 4.816, "b": 4.958, "c": 16.133}, "sites": [["La", "2a", 0, 0, 0], ["La", "4j", 0.5, 0, 0.3303], ["Y", "2c", 0.5, 0.5, 0], ["Ge", "4j", 0.5, 0, 0.1349], ["C", "2d", 0.5, 0, 0.5]], "relaxed_in": "r²SCAN", "before_relaxation": {"source": "a calculated one from the Alexandria database", "space_group": "Immm", "cell": {"a": 4.83, "b": 4.954, "c": 16.114}, "sites": [["La", "2a", 0, 0, 0], ["La", "4j", 0.5, 0, 0.3305], ["Y", "2c", 0.5, 0.5, 0], ["Ge", "4j", 0.5, 0, 0.1346], ["C", "2d", 0.5, 0, 0.5]]}}, "values": {"formation_energy_eV_per_atom": -0.709, "energy_above_hull_meV_per_atom": 74, "cohesive_energy_eV_per_atom": 5.18, "band_gap_eV": 0.0, "states_at_fermi_level_per_eV_per_atom": 0.16, "unenhanced_sommerfeld_coefficient_mJ_per_K2_per_mol_of_atoms": 0.37, "density_g_per_cm3": 5.71, "volume_Å3_per_atom": 27.52, "magnetic_order": "none", "dimensions_of_bonding": 3, "is_polar": false, "nearest_neighbours_Å": {"Y–C": 2.41, "La–C": 2.48, "La–Ge": 3.15}, "neighbours": {"La1": "2 C at 2.48 Å (180° apart), 4 Ge at 3.25 Å, 4 Y at 3.46 Å and 4 La at 3.69 Å", "La2": "1 C at 2.74 Å, 5 Ge (1 at 3.15 and 4 at 3.50 Å), 2 Y at 3.65 Å and 2 La at 3.69 Å", "Y": "2 C at 2.41 Å (180° apart), 4 Ge at 3.30 Å and 8 La (4 at 3.46 and 4 at 3.65 Å)", "Ge": "7 La (1 at 3.15, 2 at 3.25 and 4 at 3.50 Å) and 2 Y at 3.30 Å", "C": "2 Y at 2.41 Å and 4 La (2 at 2.48 and 2 at 2.74 Å) [CY₂La₄ octahedron, uneven bonds]"}, "lowest_mixture_of_other_formulas": [{"formula": "La4Ge3", "space_group": "I-43d", "share_of_atoms": 0.571, "formation_energy_eV_per_atom": -0.974, "structure_is_by_analogy": true}, {"formula": "La5Ge2C2", "space_group": "Pbam", "share_of_atoms": 0.184, "formation_energy_eV_per_atom": -0.655}, {"formula": "Y2C", "space_group": "R-3m", "share_of_atoms": 0.159, "formation_energy_eV_per_atom": -0.418, "structure_is_from": "the Materials Project"}, {"formula": "Y3C4", "space_group": "P4/mnc", "share_of_atoms": 0.086, "formation_energy_eV_per_atom": -0.475, "structure_is_from": "the Materials Project"}], "energy_above_that_mixture_meV_per_atom": 74}, "notes_on_the_results": {"notes": ["The formation energy is relative to double hcp La, hcp Y (ferromagnetic in r²SCAN, unlike the real metal; the moments lower that metal by about 40 meV per Y atom), diamond Ge and graphite.", "No lower state came from starting with parallel or opposed spins.", "It has no gap, as the valence and conduction bands overlap, by at least 0.39 eV."]}, "run_times": {"relaxation_and_ground_state": ["The learned potential PET-MAD, first guess at the structure, which DFT may not use (7 atoms): 10 s on 4 vCPUs (AMD EPYC).", "r²SCAN single point, 9 runs (7 atoms): from 10 s (240 k-points, light settings) to 25 s (480 k-points) on 4 vCPUs (AMD EPYC), summing to 2.4 min.", "r²SCAN single point, 4 runs (14 atoms, spin-polarised, light settings): from 14 s (100 k-points) to 17 s (120 k-points) on 16 vCPUs (AMD EPYC), summing to 64 s.", "r²SCAN relaxation (7 atoms, 240 k-points, 5 steps): 10 s on 16 vCPUs (AMD EPYC).", "r²SCAN single point with band energies, 2 runs (7 atoms, 240 k-points): 10 s (bands at 220 k-points) and 17 s (bands at 635 k-points) on 16 vCPUs (AMD EPYC).", "r²SCAN single point with band energies, 2 runs (7 atoms, 240 k-points): 16 s (bands at 21 k-points) and 17 s (bands at 26 k-points) on 4 vCPUs (AMD EPYC).", "Together these used 39 vCPU-minutes."]}}